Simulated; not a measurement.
{"formula": "Ba2MgAs2", "space_group": "Cmc2_1", "property": "point defect", "of": {"defect": "Se on As's site", "site": ["As", "4a", 0, 0.4437, 0.8031]}, "method": {"name": "r²SCAN+rVV10 supercell at one k-point, searched from several starting structures in PBEsol, corrected for its size, and set against HSE06's band edges", "program": "VASP 6.6.1, with our DFT code for the band edges and the permittivity, and pydefect 0.10.1 for the correction"}, "notes": ["Charges from +1 to −1 were calculated, in a supercell of 50 atoms whose images lie 12.1 Å apart. There, at one mean-value k-point, away from Γ, VASP relaxed eleven defect structures with PBEsol, and then, with r²SCAN+rVV10, the best at each charge that the defect held. A relaxation stops, often at its first step in the second functional, once it is predicted to gain under 4 meV more in the first or 8 meV in the second, and that gain is counted. One that runs out of steps may have up to 50 meV left. The size correction (after Kumagai and Oba) uses a static permittivity of 15.2 to 15.7 by axis. Of two sites it is on the one that is lowest at a charge of +1, by 0.11 eV in PBEsol. Its other charges were started only there, and on another site its levels may differ.", "Only the nearest neighbours are listed, so longer bonds may be left out.", "The remaining notes are on the crystal's structure and ground state.", "The gap in r²SCAN+rVV10 is typically 20 to 30% too narrow, by our tests."], "caution": "Some of these results are doubtful; see the notes after them.", "structure": {"cell": {"a": 4.58, "b": 17.3, "c": 8.138}, "sites": [["Ba", "4a", 0, 0.0422, 0], ["Ba", "4a", 0, 0.2037, 0.3275], ["Mg", "4a", 0, 0.4072, 0.1411], ["As", "4a", 0, 0.168, 0.7135], ["As", "4a", 0, 0.4437, 0.8031]], "relaxed_in": "r²SCAN+rVV10", "starting_structure": "a calculated one from the Open Quantum Materials Database"}, "values": {"host_band_gap_eV": 1.46, "stable_charges": [1, 0], "transition_levels": [{"charges": "+1/0", "above_valence_band_eV": 1.44, "below_conduction_band_eV": 0.02, "kind": "shallow donor"}], "formation_energy_with_fermi_level_at_valence_band_top_eV": {"+1": -0.47, "0": 0.97}, "formation_energy_with_fermi_level_in_mid_gap_eV": 0.26, "growth_for_these_energies": {"favours_the_defect": "most", "chemical_potentials_from_elements_at_0_K_eV": {"Se": -4.19, "As": -2.58}, "in_equilibrium_with": ["solid BaMg₂As₂ from the Materials Project", "solid Ba₂Mg₁₇ from the Materials Project", "solid BaSe from the Materials Project"]}}, "ground_state": {"method": "r²SCAN+rVV10", "program": "our DFT code", "energy_above_hull_meV_per_atom": 0, "magnetic_order": "none"}, "notes_on_the_results": {"notes": ["Aligned by the mean electrostatic potential, HSE06's valence-band top lies 0.23 eV below r²SCAN+rVV10's, and its conduction-band bottom 0.12 eV above r²SCAN+rVV10's, whose gap is 1.11 eV with the supercell's settings. Unless it is said below, a deep level stays put while those edges move, so its depth changes by that edge's shift.", "The level (+1/0) is shallow: no deeper state of its electron was found by a search that began in PBEsol, and a hydrogen-like model with a calculated band mass of 0.42 free-electron masses binds it by roughly 0.024 eV.", "At a charge of +1, it has 2 Mg at 2.94 to 3.03 Å and 6 Ba at 3.28 to 3.51 Å, where As had 2 Mg at 2.82 to 2.90 Å and 6 Ba at 3.27 to 3.43 Å.", "At a charge of −1 the extra electrons spread widely from each of the search's usual starting structures that settled in PBEsol, whose conduction band lies too low. So four distorted starting structures were relaxed again at a k-point where that band lies 0.14 eV higher. None gave a settled structure with those electrons localised in the gap. A DX centre isn't ruled out.", "With the Fermi level less than 0.47 eV above the valence-band top its energy is below zero, so it would form until it had pushed the Fermi level back.", "Another form of this crystal is 2 meV per atom lower, so this one may be unstable to a distortion that this supercell can't hold."], "on_the_method": {"known_error": "Twenty donors' levels were 0.15 eV from measured ones on average, but the seven deeper than 0.1 eV were 0.4 off and the worst 1.4; formation energies were 0.5 eV off for Schottky and Frenkel pairs, nearly all in halides, and a like calculation of neutral oxygen vacancies was 0.8 eV off."}}, "run_times": {"this_property": ["Our DFT code, r²SCAN single point, 2 runs (10 atoms): 12 s (36 k-points) and 25 s (144 k-points) on 4 vCPUs (AMD EPYC).", "Our DFT code, r²SCAN single point with band energies, 2 runs (10 atoms, 36 k-points): 18 s (bands at 17 k-points) and 36 s (bands at 62 k-points) on 4 vCPUs (AMD EPYC).", "Our DFT code, HSE06 single point with band energies (10 atoms, 48 k-points, bands at 2 k-points): 2.8 min on 16 vCPUs (AMD EPYC).", "Our DFT code, r²SCAN single point with band energies (10 atoms, 80 k-points, bands at 4 k-points): 18 s on 4 vCPUs (AMD EPYC).", "Our DFT code, r²SCAN DFPT Γ-point phonons, permittivity and Born charges with their ground state (10 atoms, 80 k-points, further k-points of its own for the field's response): 79 s on 16 vCPUs (AMD EPYC).", "pydefect, finite-size charge corrections, 10 runs: 2 s each on 4 vCPUs, summing to 20 s.", "Its runs, timed or not, include those on the perfect crystal, and any on an element, but not those behind its hull of competing phases."]}}